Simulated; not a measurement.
{"formula": "Ni31Si12", "space_group": "P321", "property": "the elastic constants, and the bulk, shear and Young's moduli", "method": {"name": "small strains, starting from the crystal as relaxed in r²SCAN+D4", "program": "our DFT code", "run_in": "r²SCAN+D4", "as_run": ["Our DFT code strained the relaxed crystal, in r²SCAN+D4."], "in_general": "The cell is strained slightly along each independent direction, its atoms are relaxed, and the elastic constants are read from the stresses, in the ground state's own method and magnetic order. The moduli are Hill's means for a dense polycrystal at 0 K. They say how a perfect crystal gives at first, and nothing of when it yields or breaks. Our DFT code, VASP or ABINIT gives the forces and stresses, and our own scripts fit the constants to them. Outside our DFT code they also relax the atoms, and they correct VASP's stress for its cutoff."}, "notes": ["Our DFT code strained the relaxed crystal, in r²SCAN+D4."], "values": {"bulk_modulus_in_GPa": 230, "shear_modulus_in_GPa": 78, "Young's_modulus_in_GPa": 211}, "structure": {"cell": {"a": 6.576, "c": 12.112}, "sites": [["Ni", "1a", 0, 0, 0], ["Ni", "2c", 0, 0, 0.4027], ["Ni", "2d", "1/3", "2/3", 0.0667], ["Ni", "2d", "1/3", "2/3", 0.5729], ["Ni", "6g", 0.0336, 0.3578, 0.1949], ["Ni", "6g", 0.0365, 0.7022, 0.6978], ["Ni", "6g", 0.0599, 0.6921, 0.9035], ["Ni", "6g", 0.0784, 0.4119, 0.4046], ["Si", "2c", 0, 0, 0.2067], ["Si", "2d", "1/3", "2/3", 0.2736], ["Si", "2d", "1/3", "2/3", 0.7751], ["Si", "3e", 0.3508, 0, 0], ["Si", "3f", 0.6821, 0, 0.5]], "relaxed_in": "r²SCAN+D4", "starting_structure": "a measured one from the Crystallography Open Database"}, "notes_on_the_results": {"notes": ["Elastic constants in GPa (atoms relaxed under strains of about 2%, x along a and y in the plane of a and b): C₁₁ = 350, C₁₂ = 187, C₁₃ = 163, C₃₃ = 344, C₄₄ = 67.9, C₁₄ = −2.0.", "A polycrystal, by Hill's mean: bulk modulus 230 GPa, shear modulus 78.2 GPa, Young's modulus 211 GPa, Poisson's ratio 0.35.", "A scan of these strained cells with the program dftd4 found no sharp step in D4."]}, "run_times": {"this_calculation": ["Our DFT code, r²SCAN+D4 relaxation in a fixed cell for the elastic constants, 5 runs (43 atoms, 600 k-points): from 8.2 min (3 steps) to 59 min (5 steps) on 16 vCPUs (AMD EPYC), summing to 3.5 h.", "dftd4, D4 dispersion coefficients under strain (43 atoms): 3 s on 4 vCPUs (AMD EPYC).", "Together these used 56 vCPU-hours."]}}